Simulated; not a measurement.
{"formula": "HfVGa", "space_group": "I4/mmm", "property": "electric field gradients and quadrupole couplings", "method": {"name": "r²SCAN", "program": "dft", "known_error": "In our tests on 74 crystals, none a known magnet or with a U, 83 quadrupole couplings lay typically 10% from the measured ones, but small ones can be far off, and in four salts with nearly degenerate d orbitals Fe's Mössbauer splittings were mostly 1.6 to 3 times too large."}, "notes": ["The gradients are for atoms at rest. Vzz is the tensor's principal value of largest size. A coupling is the size of eQVzz/h, for the isotope's tabulated quadrupole moment Q (Stone, IAEA, INDC(NDS)-0833, 2021).", "Spin–orbit coupling is left out, which can move the gradients at and beside Hf. In our tests it moved some heavy elements' by next to nothing, and Bi's in Bi₂Se₃ by over half.", "The gradients are those of the magnetic state, whose order, uneven filling of the orbitals or slight distortion can give a site a gradient or an asymmetry that the structure's symmetry forbids. Where it makes a site's atoms differ, the largest is given. An NQR line leaves out the hyperfine field of that order, which would split it."], "caution": "Some of these results are doubtful; see the notes after them.", "values": {"sites": {"Hf": {"Vzz_1e21_V_per_m2": -7.85, "asymmetry": 0.19, "isotope": "177Hf", "quadrupole_coupling_size_MHz": 640, "highest_NQR_line_MHz": 137}, "V": {"Vzz_1e21_V_per_m2": 3.41, "asymmetry": 0.21, "isotope": "51V", "quadrupole_coupling_size_MHz": 4.29, "highest_NQR_line_MHz": 0.914}, "Ga": {"Vzz_1e21_V_per_m2": -2.26, "asymmetry": 0.4, "Vzz_axis": "along c (towards a neighbouring Hf)", "isotope": "69Ga", "quadrupole_coupling_size_MHz": 9.34, "highest_NQR_line_MHz": 4.79}}}, "structure": {"cell": {"a": 3.756, "c": 14.516}, "sites": [["Hf", "4e", 0, 0, 0.1766], ["V", "4c", 0, 0.5, 0], ["Ga", "4e", 0, 0, 0.3705]], "relaxed_in": "r²SCAN", "starting_structure": "a calculated one, made by putting other elements into a structure from the Materials Project or the Crystallography Open Database and relaxing it with the learned potential PET-OMat"}, "ground_state": {"method": "r²SCAN", "program": "dft", "energy_above_hull_meV_per_atom": 17, "magnetic_order": "antiferromagnetic"}, "notes_on_the_results": {"notes": ["By Löwdin's projections, Ga's p orbital along the axis of Vzz holds 0.99 electrons, and the two across it 0.90 each on average. These counts move charge from anions to cations, so they compare only between sites with like neighbours, and to about 0.03 electron. In our tests an imbalance of under 0.2 electron followed the gradient poorly.", "At Hf and V, a coarser mesh of k-points may change the gradient by up to a quarter, or by 0.04 × 10²¹ V/m² where it is small.", "The remaining notes are on the crystal's structure and ground state.", "Only some starts reach its moments, and DFT often gives such a metal moments that the real one lacks, so this one's may not be real.", "In its magnetic order, a distortion strains the crystal by up to 0.6%, which is averaged out in the structure that is given."]}, "run_times": {"this_property": ["r²SCAN single point with electric field gradients, 2 runs (12 atoms, spin-polarised): 30 s (480 k-points) and 63 s (900 k-points) on 16 vCPUs (AMD EPYC).", "r²SCAN single point (12 atoms, 512 k-points, spin-polarised): 5.1 min on 16 vCPUs (AMD EPYC).", "Together these used 1.8 vCPU-hours."]}}